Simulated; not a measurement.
{"material": "amorphous SiO₂/largely crystalline HfO₂ with an oxide layer of 75% B and 25% Ti", "family": "dipole layers between amorphous silica and largely crystalline hafnia", "design": {"dopant": "B", "codopant": "Ti", "share": 25}, "added_cations_1e14_per_cm2": {"B": 5.44, "Ti": 1.81}, "method": "Learned potentials made this structure. NEP89 quenched the two films, and PET-MAD relaxed them, and then, with every mass set to 25 u, melted the middle of the stack at 5000 K, held it at 3200 K for 4.5 ps, cooled it to 1400 K in 9 ps and then to 100 K, and relaxed it. r²SCAN at 500 eV (PAW, Γ point, dipole correction) then relaxed it for up to 12 steps, towards 0.12 eV/Å. Atoms tagged 0 stayed where the potentials put them, and those tagged 2 moved as one body. The undoped stacks' and crystalline oxides' values were calculated beforehand in the DFT code, with the same PAW files. A threshold shift is the vacuum step of a blank, which is the same stack with a layer of HfO₂, less this stack's.", "check_against_measurements": "This method missed its check: for six elements, differences between mean shifts were 0.32 V off, where 0.25 was allowed and predicting no change gives 0.44. That supports a large change's direction, and not its size. The other quantities are unchecked. No measured shift was compared for B. Measured with Ti alone, in other stacks: about +0.25 V for 1 nm of its oxide (Maeng et al., Applied Physics Letters 96, 082905, 2010).", "limits": "There is no silicon channel, gate metal or fixed charge, and the layer was put at the interface by hand. The potentials have no explicit long-range electrostatics. PET-MAD's energies favour large dipoles more than r²SCAN's do, so it probably exaggerates differences between layers. The slab's free faces can set its gap. The melt's height is fixed by an assumed volume for each oxide, which the added thickness mostly repeats.", "note": "This is one small glass. Its step scatters from glass to glass by 0.6 to 1.2 V, depending on the layer, so only the mean of many is a prediction. A state's shares are as the DFT code divides it among the atoms, and another division would give other shares.", "zero_of_the_shifts": "The blank only adds HfO₂ to HfO₂, which should shift nothing, yet its vacuum step lies 0.26 ± 0.05 V from that of the stack with no layer, for an unknown cause. So the zero of these shifts is unsure by about that much, and those from the blank were mostly more negative than the measured ones. This layer's mean shift is negative from the blank and positive from the stack with no layer, so the calculation doesn't show which way it moves a threshold.", "threshold_shift_of_all_cells_V": {"mean": -0.088, "standard_error": 0.072, "cells": 128, "mean_from_the_stack_with_no_layer": 0.177}, "r2SCAN": {"vacuum_step_hafnia_less_silica_eV": -0.808, "slab_gap_eV": 3.22, "highest_filled_state_shares": {"O": 0.94, "Si": 0.01, "Hf": 0.04, "B": 0.01, "Ti": 0.0}, "lowest_empty_state_shares": {"O": 0.22, "Si": 0.0, "Hf": 0.05, "B": 0.0, "Ti": 0.73}, "threshold_shift_V": -0.588, "largest_force_left_eV_per_angstrom": 0.113, "dopants": {"B": {"effective_coordination_number": 2.98, "oxygen_bond_angstrom": 1.367, "share_of_its_oxygens_on_Si": 0.33, "share_of_its_oxygens_on_Hf": 0.33}, "Ti": {"effective_coordination_number": 4.21, "oxygen_bond_angstrom": 1.869, "share_of_its_oxygens_on_Si": 0.1, "share_of_its_oxygens_on_Hf": 0.7}}, "Si_O_Si_bridges": 43, "oxygens_on_one_Si": 10, "O_O_bonds": 0}, "structure_from_the_learned_potentials": {"cell_angstrom": [10.5, 10.5, 29.0], "elements": "O O Si O Si O O O O O Si Si O O O O O O O Si O O Si O O O O O Si O O O O Si O Si O Si O O Si O O O Si O O O Si O Si Si Si Si Si O O O O O O O O O Si Si Si Si O Si O Si O O O Hf O O O O O O O Hf Hf O O O O O Hf Hf O O O O O O Hf Hf O O Hf O Hf O O Hf Hf O Hf Hf O O Hf O Hf O O Hf O O O O O O Hf O Hf O O Hf O O O Hf O Hf Hf O O Hf Hf O O O B O Ti O O B O O O B O O O B Ti O B O B", "tags": "111011001000011111000100110010101011101010011011010000000011000001111111212212121112222111212211112111111221122112221222212122221122111211222112111111111111111111111", "positions_angstrom": [[2.959, 3.609, 11.85], [10.254, 4.609, 9.683], [2.345, 0.317, 9.589], [2.556, 7.418, 8.855], [2.17, 2.222, 11.993], [7.822, 7.824, 14.931], [2.048, 0.667, 8.028], [3.734, 3.728, 6.094], [1.39, 9.579, 10.008], [0.396, 8.59, 7.81], [4.088, 7.032, 8.505], [5.14, 9.681, 6.976], [4.251, 5.845, 7.417], [2.838, 1.268, 13.046], [3.846, 10.258, 9.92], [9.037, 1.997, 13.737], [0.207, 7.248, 10.045], [0.952, 5.505, 11.843], [7.866, 5.01, 7.706], [4.957, 4.532, 6.779], [5.914, 10.472, 8.177], [8.263, 10.482, 9.396], [1.022, 4.642, 8.668], [4.654, 8.32, 7.715], [6.746, 1.647, 10.833], [6.254, 9.145, 10.366], [7.579, 8.41, 8.006], [7.849, 2.363, 8.445], [9.957, 1.618, 12.42], [9.134, 9.117, 5.934], [0.674, 2.653, 12.439], [1.551, 3.405, 7.756], [7.112, 4.371, 10.086], [1.189, 8.236, 9.159], [5.066, 0.237, 12.202], [10.271, 5.859, 10.774], [4.362, 8.322, 11.79], [7.139, 3.821, 8.525], [3.546, 5.986, 11.874], [9.204, 5.132, 5.562], [2.408, 5.015, 11.31], [6.347, 9.361, 5.9], [3.873, 10.435, 6.303], [2.288, 4.953, 9.672], [4.85, 9.643, 11.019], [7.524, 7.031, 5.819], [6.239, 6.305, 11.877], [2.05, 1.598, 10.487], [2.306, 0.413, 6.444], [5.699, 2.464, 13.272], [7.704, 5.474, 6.157], [7.001, 9.549, 9.0], [0.225, 5.644, 5.95], [2.143, 3.384, 6.214], [7.676, 8.526, 6.381], [5.615, 3.677, 7.996], [6.231, 4.824, 5.75], [2.024, 1.841, 5.711], [4.957, 6.669, 9.773], [9.28, 1.795, 10.939], [0.423, 7.21, 5.494], [0.58, 5.734, 7.544], [1.295, 9.807, 5.779], [1.266, 4.502, 5.386], [0.193, 8.676, 6.219], [4.805, 6.819, 11.372], [7.352, 5.176, 11.483], [8.085, 1.508, 9.881], [8.808, 5.897, 11.448], [6.293, 4.364, 16.257], [7.35, 0.465, 13.271], [6.301, 1.281, 12.34], [9.225, 6.913, 21.78], [6.826, 5.882, 16.544], [7.475, 9.666, 23.553], [5.728, 8.377, 23.174], [3.854, 1.496, 15.94], [2.229, 4.394, 21.59], [0.619, 2.766, 19.874], [3.979, 1.983, 23.612], [2.282, 9.553, 14.608], [7.234, 4.154, 12.738], [5.175, 3.882, 17.404], [9.231, 3.135, 23.178], [0.477, 0.55, 22.079], [5.733, 4.385, 21.593], [0.481, 1.984, 23.607], [5.265, 9.483, 14.819], [9.421, 2.776, 18.068], [7.606, 0.406, 19.819], [9.226, 8.378, 23.172], [7.604, 6.942, 18.363], [3.972, 9.668, 23.548], [7.476, 7.226, 23.6], [1.807, 3.001, 17.548], [6.513, 8.625, 17.556], [3.706, 5.563, 19.96], [7.706, 5.588, 19.929], [7.477, 5.794, 22.074], [3.836, 0.271, 14.455], [4.239, 7.183, 16.371], [4.078, 0.379, 19.929], [5.831, 9.694, 19.368], [0.467, 5.371, 19.956], [2.417, 9.545, 19.47], [3.974, 7.228, 23.6], [3.977, 4.423, 23.546], [2.154, 4.157, 19.575], [0.453, 1.479, 18.361], [0.472, 9.669, 23.544], [3.975, 5.797, 22.074], [7.539, 1.888, 17.934], [3.917, 3.083, 19.449], [7.481, 1.981, 23.615], [3.978, 0.55, 22.086], [0.479, 4.424, 23.541], [5.971, 7.952, 15.774], [5.731, 9.636, 21.595], [2.228, 6.916, 21.776], [5.731, 3.132, 23.18], [2.23, 1.664, 21.791], [1.937, 7.964, 18.494], [5.727, 6.91, 21.783], [9.548, 6.272, 15.542], [2.224, 9.64, 21.59], [9.229, 4.389, 21.59], [2.23, 3.135, 23.176], [5.73, 1.66, 21.798], [3.951, 1.74, 17.891], [7.385, 8.391, 19.923], [9.228, 1.664, 21.794], [7.478, 0.547, 22.087], [9.303, 8.21, 18.413], [0.347, 10.473, 19.799], [2.298, 5.222, 17.734], [2.226, 8.38, 23.169], [4.221, 8.486, 19.291], [5.558, 4.467, 19.423], [0.476, 5.799, 22.068], [7.482, 4.422, 23.548], [9.221, 9.639, 21.593], [9.313, 4.254, 19.483], [3.604, 6.87, 18.172], [0.477, 7.228, 23.596], [5.751, 0.826, 17.967], [5.636, 6.305, 18.706], [9.884, 5.496, 16.579], [0.415, 4.584, 16.378], [0.563, 9.785, 14.348], [5.807, 4.362, 14.681], [2.291, 0.532, 18.081], [9.325, 0.32, 16.302], [7.227, 3.204, 19.349], [10.485, 0.119, 12.79], [8.246, 0.493, 15.467], [8.218, 0.999, 14.176], [7.336, 3.12, 16.386], [0.115, 0.312, 15.909], [9.214, 5.528, 17.794], [6.248, 3.701, 13.583], [8.951, 9.463, 19.567], [9.085, 0.339, 17.674], [9.101, 7.462, 15.013], [10.111, 8.303, 14.546], [1.512, 4.294, 17.097]]}, "structure_after_r2SCAN": {"cell_angstrom": [10.5, 10.5, 29.0], "elements": "O O Si O Si O O O O O Si Si O O O O O O O Si O O Si O O O O O Si O O O O Si O Si O Si O O Si O O O Si O O O Si O Si Si Si Si Si O O O O O O O O O Si Si Si Si O Si O Si O O O Hf O O O O O O O Hf Hf O O O O O Hf Hf O O O O O O Hf Hf O O Hf O Hf O O Hf Hf O Hf Hf O O Hf O Hf O O Hf O O O O O O Hf O Hf O O Hf O O O Hf O Hf Hf O O Hf Hf O O O B O Ti O O B O O O B O O O B Ti O B O B", "tags": "111011001000011111000100110010101011101010011011010000000011000001111111212212121112222111212211112111111221122112221222212122221122111211222112111111111111111111111", "positions_angstrom": [[2.939, 3.58, 11.862], [10.251, 4.611, 9.678], [2.333, 0.317, 9.583], [2.556, 7.418, 8.855], [2.136, 2.197, 11.968], [7.814, 7.596, 14.628], [2.048, 0.667, 8.028], [3.734, 3.728, 6.094], [1.389, 9.577, 10.009], [0.396, 8.59, 7.81], [4.088, 7.032, 8.505], [5.14, 9.681, 6.976], [4.251, 5.845, 7.417], [2.777, 1.169, 12.96], [3.835, 10.248, 9.883], [9.0, 1.907, 13.674], [0.211, 7.249, 10.043], [0.941, 5.495, 11.84], [7.866, 5.01, 7.706], [4.957, 4.532, 6.779], [5.914, 10.472, 8.177], [8.273, 10.469, 9.385], [1.022, 4.642, 8.668], [4.654, 8.32, 7.715], [6.705, 1.596, 10.752], [6.245, 9.123, 10.351], [7.579, 8.41, 8.006], [7.849, 2.363, 8.445], [9.944, 1.589, 12.368], [9.134, 9.117, 5.934], [0.647, 2.638, 12.424], [1.551, 3.405, 7.756], [7.106, 4.388, 10.068], [1.189, 8.236, 9.159], [5.031, 0.196, 12.158], [10.27, 5.862, 10.768], [4.318, 8.296, 11.744], [7.139, 3.821, 8.525], [3.546, 5.954, 11.865], [9.204, 5.132, 5.562], [2.396, 4.988, 11.32], [6.347, 9.361, 5.9], [3.873, 10.435, 6.303], [2.284, 4.943, 9.678], [4.825, 9.605, 10.97], [7.524, 7.031, 5.819], [6.232, 6.297, 11.878], [2.023, 1.615, 10.445], [2.306, 0.413, 6.444], [5.732, 2.401, 13.182], [7.704, 5.474, 6.157], [7.001, 9.549, 9.0], [0.225, 5.644, 5.95], [2.143, 3.384, 6.214], [7.676, 8.526, 6.381], [5.615, 3.677, 7.996], [6.231, 4.824, 5.75], [2.024, 1.841, 5.711], [4.96, 6.655, 9.765], [9.254, 1.832, 10.904], [0.423, 7.21, 5.494], [0.58, 5.734, 7.544], [1.295, 9.807, 5.779], [1.266, 4.502, 5.386], [0.193, 8.676, 6.219], [4.795, 6.792, 11.362], [7.358, 5.184, 11.464], [8.078, 1.496, 9.854], [8.804, 5.918, 11.431], [6.288, 4.225, 16.05], [7.356, 0.357, 13.123], [6.295, 1.213, 12.26], [9.236, 6.739, 21.504], [6.895, 5.705, 16.361], [7.486, 9.492, 23.277], [5.739, 8.203, 22.898], [3.902, 1.291, 15.749], [2.241, 4.22, 21.314], [0.632, 2.602, 19.596], [3.99, 1.809, 23.336], [2.291, 9.362, 14.407], [7.258, 4.106, 12.661], [5.167, 3.748, 17.175], [9.243, 2.961, 22.902], [0.488, 0.376, 21.803], [5.744, 4.211, 21.317], [0.492, 1.81, 23.331], [5.276, 9.304, 14.618], [9.43, 2.591, 17.779], [7.612, 0.244, 19.565], [9.237, 8.204, 22.896], [7.648, 6.768, 18.111], [3.984, 9.494, 23.272], [7.488, 7.052, 23.324], [1.832, 2.834, 17.279], [6.546, 8.452, 17.289], [3.702, 5.412, 19.682], [7.74, 5.413, 19.656], [7.488, 5.62, 21.797], [3.84, 0.09, 14.267], [4.284, 6.954, 16.091], [4.087, 0.223, 19.633], [5.852, 9.508, 19.093], [0.485, 5.205, 19.674], [2.424, 9.369, 19.194], [3.985, 7.054, 23.323], [3.988, 4.249, 23.269], [2.168, 4.002, 19.3], [0.476, 1.312, 18.095], [0.484, 9.495, 23.268], [3.987, 5.623, 21.797], [7.547, 1.719, 17.66], [3.93, 2.924, 19.216], [7.492, 1.807, 23.338], [3.989, 0.376, 21.81], [0.49, 4.25, 23.265], [5.999, 7.76, 15.525], [5.742, 9.462, 21.319], [2.239, 6.742, 21.5], [5.743, 2.958, 22.904], [2.241, 1.49, 21.515], [1.964, 7.827, 18.158], [5.738, 6.736, 21.507], [9.608, 6.137, 15.282], [2.236, 9.466, 21.314], [9.24, 4.215, 21.314], [2.241, 2.961, 22.9], [5.741, 1.486, 21.522], [3.97, 1.543, 17.708], [7.408, 8.23, 19.658], [9.239, 1.49, 21.518], [7.49, 0.373, 21.81], [9.337, 8.038, 18.161], [0.375, 10.316, 19.545], [2.326, 5.059, 17.444], [2.237, 8.206, 22.893], [4.233, 8.326, 19.013], [5.572, 4.314, 19.167], [0.487, 5.625, 21.792], [7.493, 4.248, 23.272], [9.232, 9.465, 21.317], [9.341, 4.075, 19.203], [3.624, 6.702, 17.895], [0.489, 7.054, 23.319], [5.782, 0.648, 17.716], [5.657, 6.153, 18.484], [9.929, 5.331, 16.306], [0.448, 4.412, 16.092], [0.576, 9.65, 14.15], [5.737, 4.337, 14.508], [2.295, 0.359, 17.813], [9.327, 0.131, 16.119], [7.241, 3.047, 19.054], [10.481, 0.082, 12.65], [8.223, 0.324, 15.324], [8.196, 0.881, 14.058], [7.294, 2.945, 16.102], [0.108, 0.171, 15.694], [9.27, 5.353, 17.523], [6.245, 3.65, 13.463], [8.97, 9.304, 19.303], [9.104, 0.132, 17.484], [9.107, 7.295, 14.746], [10.072, 8.201, 14.302], [1.546, 4.121, 16.812]]}, "run_times": ["melt and quench of 2 cells with the learned potential PET-MAD, 64 runs (165 atoms): 2,406 to 5,073 s each on 4 vCPUs (AMD EPYC, Intel Xeon).", "r²SCAN relaxation, 128 runs (165 atoms): 118 to 1,093 s each on 16 vCPUs (AMD EPYC, Intel Xeon).", "HSE06 single point, 4 runs (165 atoms): 463 to 652 s each on 16 vCPUs (AMD EPYC, Intel Xeon)."]}